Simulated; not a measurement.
{"formula": "SrAgIn3", "space_group": "I4mm", "property": "Bader charges", "method": {"name": "r²SCAN, with Bader's analysis of the density", "program": "our DFT code", "known_error": "In our tests on over 100 crystals, our DFT code's and VASP's mean charges of an element differed by 0.01 e in the median, and by about 0.3 e at most, in perchlorates, where our DFT code's match a calculation with all the electrons."}, "notes": ["Sites are numbered by element in the order of the structure's list, and are given only where an element's atoms differ by 0.05 e or more.", "A Bader charge is not an oxidation state: in a salt it's usually smaller, and in an alloy it also counts how the atoms share the space.", "Our own script averages the atoms' charges, and gives any maximum of the density on a bond between two like atoms of a non-metal or metalloid to those atoms.", "Electrons between the atoms, as in an electride, count as an atom's unless the density has a maximum there."], "values": {"mean_charges_e": {"Sr": 1.41, "Ag": -0.75, "In": -0.22}, "charges_of_unlike_sites_e": {"In1": -0.47, "In2": -0.1}, "mean_basin_volumes_Å3": {"Sr": 21.6, "Ag": 26.9, "In": 28.4}}, "structure": {"cell": {"a": 4.628, "c": 12.48}, "sites": [["Sr", "2a", 0, 0, 0], ["Ag", "2a", 0, 0, 0.3928], ["In", "2a", 0, 0, 0.6101], ["In", "4b", 0, 0.5, 0.2613]], "relaxed_in": "r²SCAN", "starting_structure": "a calculated one from the Open Quantum Materials Database"}, "ground_state": {"method": "r²SCAN", "program": "our DFT code", "energy_above_hull_meV_per_atom": 0, "magnetic_order": "none"}, "run_times": {"this_property": ["Our DFT code, r²SCAN single point with Bader charges (5 atoms, 800 k-points): 16 s on 4 vCPUs (AMD EPYC)."]}}